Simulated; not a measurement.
{"film": "amorphous Ga–Zn oxide (Ga:Zn = 5:1)", "defect": "two H in an oxygen vacancy", "method": "Plane-wave PAW DFT in VASP 6.6.1, with the potentials In_d, Ga_d_GW, Zn, O and H, at 450 eV, in a periodic amorphous cell of about 72 metal atoms, made self-consistent at the one k-point (¼, ¼, ¼). Each run begins with a rough one in PBEsol, which in a charged cell gives a BRMIX warning, as it starts from neutral atoms. Every run is a single point at a structure that r²SCAN relaxed in our DFT code, in a cell that a learned potential had quenched. A defect's structure is a minimum from a search about one site. It needn't be the lowest there, nor its charge the stable one. The cell has one defect for about 100 O, and a uniform background cancels any charge. Its O are matched to the perfect film's by the least movement, which also names any vacant site, and a distance from the defect is from the nearest of that site and its H. r²SCAN and LAK are meta-GGAs, and HSE06 is a screened hybrid. A quadrupole coupling, as NMR sees it, is C_Q = eQV_zz/h, where V_zz is the largest principal value in size of the electric field gradient at the nucleus, with the atoms at rest and no spin. η is that tensor's asymmetry, from 0 to 1, and near 1 the sign of C_Q means little. Q is 2.85783 for ²H, −25.58 for ¹⁷O, 772 for ¹¹⁵In, 107 for ⁷¹Ga and 122 for ⁶⁷Zn, in mb (Pyykkö, Mol. Phys. 116, 1328, 2018), the last good to 8%. The cores are frozen, so their polarisation is left out. The atoms described are any H, any hydroxyl's O, the nearest metal to any H on metal and, where electrons are trapped, the nearby metal or pair of metals whose spheres gain most s electrons in r²SCAN. Beside an H, those must also match the metals that hold the electrons in our DFT code. If that leaves no O or no metal, the most changed one is added, which is that within 4 Å whose 1s level the defect moves most, up or down. In, Ga and Zn count as bonded to O within 2.65, 2.35 and 2.5 Å, and to H within 2.45, 2.2 and 2.25, and H to O within 1.3.", "film's_making": "The film is modelled by 8 cubic, periodic and stoichiometric cells of 174 atoms, with no surface and no hydrogen of their own. A learned potential cooled each from a melt, at 10 K/ps from 1,900 to 700 K, at no pressure. r²SCAN relaxed the cells to zero pressure, though a cube keeps a shear stress of about 1 GPa, and aged them: it put a vacancy (neutral, and +2) or a proton at each O, or a hydride beside each metal atom, relaxed, undid that and relaxed again, and kept any form that was over 0.04 eV lower with no O–O or metal–metal bond. A wider search can still find lower ones. A sputtered or ALD film isn't made so, and its structure may differ.", "known_errors": "Against PySCF's r²SCAN with all electrons in 11 small molecules, the gradients at In, Ga and Zn were on average 10 to 12% too small with the usual potentials, and 2 to 4% with semicore ones, which free the next s and p shells. With either they were about 4% too small at O, and 3% too large at H. In four cells of amorphous InGaZnO₄, semicore potentials raised In's by 10%, Ga's by 9% and Zn's by 4%. No value here is corrected for that. In five defects' cells with the usual potentials, a cutoff of 600 eV or four k-points moved an element's in r²SCAN by under 1% on average. No larger cell was tried, and no second code has repeated a film.", "lab_check": "Against seven measured couplings of Zn, Ga and O in crystalline oxides and hydroxides, r²SCAN's median miss was 20%, which misses our bar of 15%, LAK's 20% and HSE06's 18%. r²SCAN's were 20 to 26% too small at three Ga, 43% at the one Zn, and up to 17% too large at three O. With semicore potentials, which we tried afterwards, its median miss was 18%. We found none at In or H, or in a film.", "series": "Quadrupole couplings: pairs of H in oxygen vacancies in amorphous Ga–Zn oxide (Ga:Zn = 5:1)", "cell": {"name": "cell 6, site 113", "atoms_with_no_defect": "Ga60 Zn12 O102", "side_Å": 12.78, "film's_density_g/cm³": 5.2}, "charge": "0", "hydrogen_is": "two H on metals", "metals_about_the_vacant_site_in_the_perfect_film": "Ga3", "atoms_within_4_Å_of_the_defect_or_described_below,_by_their_numbers_in_this_cell,_xyz_in_Å": "the vacant site: 0.85 -0.43 -1.12; H 173: 0.00 0.00 0.00; H 174: 1.22 -0.34 -1.71; Ga 0: -0.99 -0.65 -1.01; Ga 54: 1.48 1.13 -1.11; Ga 59: 2.04 -1.49 -2.76; O 96: 1.50 1.80 0.65; O 155: 2.38 0.03 -3.85; O 73: 0.88 -0.84 2.17; Ga 27: 0.81 0.99 2.16; O 161: 3.39 -1.60 -1.49; O 86: 0.65 -2.63 -2.67; O 127: -2.44 0.44 -0.75; O 152: 3.27 1.33 -1.45; O 104: -1.36 -2.27 -0.21; O 79: 0.30 2.14 -2.07; O 142: -1.53 -0.93 -2.77; O 83: 1.95 -3.06 0.46; Ga 35: 3.85 1.02 -3.20; Ga 14: 0.06 -3.36 0.26; O 77: -1.47 3.01 0.28; O 158: -0.71 1.93 2.69; Ga 5: 2.46 -1.68 1.62; Ga 58: 4.46 -0.16 -0.68; Zn 69: 0.45 2.06 -4.04; Ga 24: -0.69 -2.15 -4.01; Zn 65: -0.74 -1.75 2.98; O 98: 3.66 -0.36 1.03; Ga 56: -2.99 1.89 0.19; O 119: 3.20 -2.48 -4.07; Ga 57: -0.53 3.57 -1.25; O 110: -2.40 -0.64 3.02; O 167: -0.79 0.92 -4.87; O 137: 0.62 -1.64 -5.43", "nuclei": [{"nucleus": "²H of atom 173", "is": "an H on metal", "neighbours_(and_how_many_O_each_metal_has)": "Ga at 1.55 Å (3 O), Ga at 2.17 Å (3 O); nearest O at 2.43 and 2.49 Å; H at 2.13 Å", "C_Q_MHz": {"r²SCAN": 0.08, "LAK": 0.083, "HSE06": 0.08}, "η": {"r²SCAN": 0.19, "LAK": 0.18, "HSE06": 0.2}}, {"nucleus": "²H of atom 174", "is": "an H on metal", "neighbours_(and_how_many_O_each_metal_has)": "Ga at 1.62 Å (3 O), Ga at 1.75 Å (4 O); nearest O at 2.46 and 2.52 Å; H at 2.13 Å", "C_Q_MHz": {"r²SCAN": 0.086, "LAK": 0.089, "HSE06": 0.089}, "η": {"r²SCAN": 0.34, "LAK": 0.35, "HSE06": 0.33}}, {"nucleus": "¹⁷O of atom 127", "is": "the most changed O within 4 Å", "neighbours_(and_how_many_O_each_metal_has)": "Ga at 1.82 Å (4 O), Ga at 1.84 Å (3 O), Ga at 1.88 Å (5 O)", "from_the_defect_Å": 2.59, "in_the_perfect_film": "Ga at 1.84 Å (4 O), Ga at 1.85 Å (4 O), Ga at 1.94 Å (5 O)", "moved_from_there_Å": 0.25, "in_the_perfect_film_in_r²SCAN": {"C_Q_MHz": 5.91, "η": 0.65}, "C_Q_MHz": {"r²SCAN": 5.01, "LAK": 4.69, "HSE06": 5.23}, "η": {"r²SCAN": 0.82, "LAK": 0.85, "HSE06": 0.81}}, {"nucleus": "⁷¹Ga of atom 0", "is": "the nearest metal to an H on metal", "neighbours": "O at 1.84, 1.84 and 1.87 Å; H at 1.55 Å; nearest metal Ga at 2.78 Å", "from_the_defect_Å": 1.55, "in_the_perfect_film": "O at 1.83, 1.83, 1.83 and 1.84 Å; nearest metal Ga at 2.76 Å", "moved_from_there_Å": 0.32, "in_the_perfect_film_in_r²SCAN": {"C_Q_MHz": 11.9, "η": 0.65}, "C_Q_MHz": {"r²SCAN": -27.5, "LAK": -27.3, "HSE06": -28.3}, "η": {"r²SCAN": 0.69, "LAK": 0.71, "HSE06": 0.68}}, {"nucleus": "⁷¹Ga of atom 54", "is": "the nearest metal to an H on metal", "neighbours": "O at 1.83, 1.83 and 1.88 Å; H at 1.62 and 2.17 Å; nearest metal Ga at 3.05 Å", "from_the_defect_Å": 1.62, "in_the_perfect_film": "O at 1.81, 1.82, 1.84 and 1.85 Å; nearest metal Ga at 3.00 Å", "moved_from_there_Å": 0.19, "in_the_perfect_film_in_r²SCAN": {"C_Q_MHz": -14.0, "η": 0.12}, "C_Q_MHz": {"r²SCAN": 18.8, "LAK": 18.8, "HSE06": 19.1}, "η": {"r²SCAN": 0.48, "LAK": 0.47, "HSE06": 0.51}}], "other_atoms_within_4_Å": {"columns": "the atom (and its neighbours), its distance from the defect in Å, C_Q in MHz in the perfect film in r²SCAN, the same here in r²SCAN, LAK and HSE06, and η here in r²SCAN", "rows": ["Ga 59 (4 O and 1 H, was 4 O) 1.75 -20.8 -18.6 -18.7 -19.4 0.38", "O 96 (Ga3) 2.43 6.07 6.29 5.90 6.51 0.11", "O 155 (Ga3) 2.46 3.37 3.50 3.27 3.67 0.52", "O 73 (Ga2Zn) 2.49 5.77 6.06 5.68 6.25 0.56", "Ga 27 (4 O) 2.52 -11.8 -11.9 -12.0 -12.5 0.88", "O 161 (Ga3) 2.52 4.66 4.43 4.23 4.53 0.47", "O 86 (Ga3) 2.55 5.05 4.53 4.30 4.67 0.68", "O 152 (Ga3) 2.66 4.01 4.02 3.82 4.08 0.43", "O 104 (Ga3) 2.66 5.78 6.20 5.79 6.42 0.46", "O 79 (Ga2Zn) 2.68 5.77 5.52 5.13 5.74 0.50", "O 142 (Ga3) 2.94 5.82 6.21 5.85 6.40 0.47", "O 83 (Ga3) 3.26 6.51 6.46 6.11 6.64 0.23", "Ga 35 (4 O) 3.31 -18.7 -19.7 -19.7 -20.5 0.35", "Ga 14 (4 O) 3.34 26.4 28.2 28.1 28.8 0.65", "O 77 (Ga3) 3.36 5.66 5.65 5.37 5.77 0.15", "O 158 (Ga2Zn) 3.39 5.55 5.65 5.42 5.71 0.43", "Ga 5 (4 O) 3.39 -15.4 -15.4 -15.4 -16.1 0.92", "Ga 58 (6 O) 3.41 25.2 26.6 27.0 27.1 0.26", "Zn 69 (3 O) 3.44 36.9 42.6 43.4 43.1 0.53", "Ga 24 (5 O) 3.49 -5.3 9.8 9.9 10.3 0.34", "Zn 65 (4 O) 3.53 15.9 14.1 14.2 14.4 0.66", "O 98 (Ga3) 3.54 4.50 4.51 4.23 4.67 0.43", "Ga 56 (4 O) 3.54 13.6 12.8 12.8 13.3 0.48", "O 119 (Ga3) 3.74 4.70 3.43 3.20 3.59 0.77", "Ga 57 (4 O) 3.82 16.2 14.7 14.6 15.1 0.46", "O 110 (Ga2Zn) 3.91 6.24 6.21 5.86 6.39 0.08", "O 167 (GaZn2) 3.95 5.33 5.49 5.17 5.63 0.26", "O 137 (Ga3Zn) 3.98 -3.21 -3.24 -3.14 -3.36 0.65"]}, "run_times": ["r²SCAN ground state, with core levels and field gradients, in VASP, 2 runs (174 to 175 atoms): 408 to 608 s each on 16 vCPUs (AMD EPYC, Intel Xeon).", "LAK ground state, with core levels and field gradients, in VASP (175 atoms): 677 s on 16 vCPUs (AMD EPYC).", "HSE06 ground state, with core levels and field gradients, in VASP (175 atoms): 8,038 s on 16 vCPUs (AMD EPYC)."]}